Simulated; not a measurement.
{"formula": "NbCrSi", "space_group": "Pnma", "property": "magnetocrystalline anisotropy and orbital moments", "method": {"name": "r²SCAN with spin–orbit coupling, in the projected form, by second variation, summed by tetrahedra, without the spins' canting", "program": "dft", "known_error": "On 20 ferromagnetic metals in our tests, given their measured structures and orders, it had the measured easy direction for 16 and the anisotropy constant within a factor of two for 10, but another order can reverse its sign. r²SCAN has no unique form for spins that can tilt. On 60 random magnets with small cells, in the DFT code but with smearing, older PAW data and coarser k-meshes, the spin–orbit part in its multicollinear form, which we trust less, differed from the projected form's by a median of 21%, and had the other sign for 6."}, "notes": ["In the calculated order, spins are opposed in all of the Cr–Cr pairs at 2.66 Å and in none at 3.68 Å. The real crystal's pattern can be another.", "The anisotropy is for 0 K, and includes the dipolar energy. We haven't tested the orbital moments against measurements.", "The remaining notes are on the crystal's structure and ground state.", "r²SCAN can give a metal moments that are too large, or that the real one lacks, and can choose the wrong order."], "caution": "Some of these results are doubtful; see the notes after them.", "values": {"anisotropy_constant_MJ_per_m3": 0.11, "anisotropy_energy_meV_per_magnetic_atom": 0.031, "easy_axis": "c", "hard_axis": "b", "direction_is_clear_of_the_k_point_error": true, "orbital_moments_μB": {"spins along c": {"Nb": -0.003, "Cr": -0.006}, "spins along a": {"Nb": -0.001, "Cr": -0.007}}}, "structure": {"cell": {"a": 6.297, "b": 3.679, "c": 7.601}, "sites": [["Nb", "4c", 0.0348, 0.25, 0.1732], ["Cr", "4c", 0.1368, 0.25, 0.555], ["Si", "4c", 0.2583, 0.25, 0.8638]], "relaxed_in": "r²SCAN", "starting_structure": "a calculated one from the Open Quantum Materials Database"}, "ground_state": {"method": "r²SCAN", "program": "dft", "energy_above_hull_meV_per_atom": 0, "magnetic_order": "antiferromagnetic"}, "notes_on_the_results": {"notes": ["Spin–orbit coupling is added to the collinear state by second variation. In r²SCAN the spin moments within atomic spheres are Nb ±0.22, Cr ±2.42 μB.", "The easiest direction is c. Spins along a cost 0.0306 meV per magnetic atom more, and along b, the hardest, 0.0767. The barrier between the first two is K = 0.111 MJ/m³, to within about 0.038 from the k-points and how they are summed.", "In meV per magnetic atom, the energy along a less that along c is made of +0.0116 from spin–orbit coupling in second variation with smearing, +0.0045 from removing the smearing and +0.0144 from the dipolar fields between the atoms (without a sample's shape). Half the change in each element's spin–orbit energy is Nb +0.0355, Cr −0.0229, Si −0.0010. That splits what two elements cause together equally between them, and would add up to the first part if second order were exact.", "Orbital moments are means over a site's atoms, projected on orthogonalised (Löwdin) atomic orbitals, in second variation, and positive where parallel to the atom's spin.", "The elements' parts nearly cancel, so second variation may be far off a self-consistent result.", "The dipolar part is summed over the spin density of the run without spin–orbit coupling. It leaves out each atom's field on itself, taking an atom to be all the points that lie nearest to it. With touching spheres as the atoms, it would be +0.0135 meV per magnetic atom, in place of +0.0144.", "In its projected form, r²SCAN sees the spin density only along the direction that is being tested, so a tilt of the spins away from that direction has no exchange field. Symmetry lets the spins cant when they lie along some of these directions. The projected form leaves out the energy of that canting, which can exceed the whole anisotropy, and reverse its sign.", "The finest k-mesh has 2,000 points. The directions' energies are summed on it by tetrahedra, which have no smearing but converge more slowly with the k-mesh. The density, the spin and orbital moments and the elements' shares have a Gaussian smearing of 0.1 eV. The PAW data and the cutoff, of 528 eV, are the defaults of the DFT code."]}, "run_times": {"this_property": ["r²SCAN single point (12 atoms, 250 k-points, spin-polarised): 2.2 min on 4 vCPUs (Intel Xeon).", "NumPy and SciPy, dipolar sum over the spin density: 16 s on 4 vCPUs (Intel Xeon).", "r²SCAN single point with force-theorem magnetic anisotropy, continued from the converged state (12 atoms, 250 k-points, 2,000-point k-mesh for the non-self-consistent bands, spin-polarised): 24 min on 4 vCPUs (Intel Xeon).", "Together these used 1.8 vCPU-hours."]}}